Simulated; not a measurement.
{"formula": "TiV3O9", "space_group": "Cc", "property": "electric field gradients and quadrupole couplings", "method": {"name": "r²SCAN+U (U = 1.4 eV on Ti and 1 eV on V)", "program": "dft", "known_error": "In our tests on 74 crystals, none a known magnet or with a U, 83 quadrupole couplings lay typically 10% from the measured ones, but small ones can be far off, and in four salts with nearly degenerate d orbitals Fe's Mössbauer splittings were mostly 1.6 to 3 times too large."}, "notes": ["The gradients are for atoms at rest. Vzz is the tensor's principal value of largest size. A coupling is the size of eQVzz/h, for the isotope's tabulated quadrupole moment Q (Stone, IAEA, INDC(NDS)-0833, 2021). A site's number counts its element's sites in the structure's order.", "The gradients are those of the magnetic state, whose order, uneven filling of the orbitals or slight distortion can give a site a gradient or an asymmetry that the structure's symmetry forbids. Where it makes a site's atoms differ, the largest is given. An NQR line leaves out the hyperfine field of that order, which would split it.", "The remaining notes are on the crystal's structure and ground state.", "r²SCAN+U can choose the wrong magnetic order, or give one to a crystal that really has none.", "A U can give moments to a compound with one d electron that really has none, as it does the metal SrVO₃, and VO₂, whose ions really pair."], "caution": "Some of these results are doubtful; see the notes after them.", "values": {"sites": {"Ti": {"Vzz_1e21_V_per_m2": -0.96, "asymmetry": 0.47, "isotope": "49Ti", "quadrupole_coupling_size_MHz": 5.73, "highest_NQR_line_MHz": 1.2}, "V1": {"Vzz_1e21_V_per_m2": -5.28, "asymmetry": 0.39, "Vzz_axis": "at 59° to its shortest bond (to O)", "isotope": "51V", "quadrupole_coupling_size_MHz": 6.64, "highest_NQR_line_MHz": 1.4}, "V2": {"Vzz_1e21_V_per_m2": 3.18, "asymmetry": 0.66, "Vzz_axis": "at 67° to its shortest bond (to O)", "isotope": "51V", "quadrupole_coupling_size_MHz": 4.0, "highest_NQR_line_MHz": 0.817}, "V3": {"Vzz_1e21_V_per_m2": 2.68, "asymmetry": 0.24, "Vzz_axis": "at 79° to its shortest bond (to O)", "isotope": "51V", "quadrupole_coupling_size_MHz": 3.37, "highest_NQR_line_MHz": 0.719}, "O1": {"Vzz_1e21_V_per_m2": -2.3, "asymmetry": 0.88, "isotope": "17O", "quadrupole_coupling_size_MHz": 1.43, "highest_NQR_line_MHz": 0.385}, "O2": {"Vzz_1e21_V_per_m2": -2.88, "asymmetry": 0.76, "isotope": "17O", "quadrupole_coupling_size_MHz": 1.78, "highest_NQR_line_MHz": 0.49}, "O3": {"Vzz_1e21_V_per_m2": 3.13, "asymmetry": 0.55, "isotope": "17O", "quadrupole_coupling_size_MHz": 1.94, "highest_NQR_line_MHz": 0.552}, "O4": {"Vzz_1e21_V_per_m2": 3.96, "asymmetry": 0.34, "isotope": "17O", "quadrupole_coupling_size_MHz": 2.45, "highest_NQR_line_MHz": 0.719}, "O5": {"Vzz_1e21_V_per_m2": 4.02, "asymmetry": 0.63, "isotope": "17O", "quadrupole_coupling_size_MHz": 2.49, "highest_NQR_line_MHz": 0.699}, "O6": {"Vzz_1e21_V_per_m2": 4.24, "asymmetry": 0.24, "isotope": "17O", "quadrupole_coupling_size_MHz": 2.62, "highest_NQR_line_MHz": 0.778}, "O7": {"Vzz_1e21_V_per_m2": 3.16, "asymmetry": 0.31, "isotope": "17O", "quadrupole_coupling_size_MHz": 1.96, "highest_NQR_line_MHz": 0.576}, "O8": {"Vzz_1e21_V_per_m2": 2.79, "asymmetry": 0.95, "isotope": "17O", "quadrupole_coupling_size_MHz": 1.73, "highest_NQR_line_MHz": 0.46}, "O9": {"Vzz_1e21_V_per_m2": 2.55, "asymmetry": 0.73, "isotope": "17O", "quadrupole_coupling_size_MHz": 1.58, "highest_NQR_line_MHz": 0.436}}}, "structure": {"cell": {"a": 14.106, "b": 6.979, "c": 10.124, "beta": 126.38}, "sites": [["Ti", "4a", 0, 0.2448, 0], ["V", "4a", 0.122, 0.4045, 0.813], ["V", "4a", 0.2529, 0.0284, 0.7527], ["V", "4a", 0.3684, 0.3984, 0.6767], ["O", "4a", 0.016, 0.355, 0.8392], ["O", "4a", 0.0832, 0.4531, 0.1502], ["O", "4a", 0.1428, 0.1008, 0.0914], ["O", "4a", 0.1919, 0.1824, 0.8141], ["O", "4a", 0.2449, 0.4921, 0.5018], ["O", "4a", 0.3278, 0.1636, 0.6968], ["O", "4a", 0.3495, 0.1224, 0.4046], ["O", "4a", 0.4087, 0.4691, 0.3404], ["O", "4a", 0.4776, 0.381, 0.6549]], "relaxed_in": "r²SCAN+U (U = 1.4 eV on Ti and 1 eV on V)", "starting_structure": "a calculated one from the Alexandria database"}, "ground_state": {"method": "r²SCAN+U", "program": "dft", "energy_above_hull_meV_per_atom": 45, "magnetic_order": "ferromagnetic", "kind_of_order_is_decided_in_this_method": false}, "notes_on_the_results": {"notes": ["By Löwdin's projections, V1's d orbitals hold 3.21 electrons, and dxy + dx²−y² − (dxz + dyz)/2 − dz² is −0.28, with z along the axis of Vzz; V2's d orbitals hold 3.21 electrons, and dxy + dx²−y² − (dxz + dyz)/2 − dz² is +0.13, with z along the axis of Vzz; V3's d orbitals hold 3.21 electrons, and dxy + dx²−y² − (dxz + dyz)/2 − dz² is +0.07, with z along the axis of Vzz. These counts move charge from anions to cations, so they compare only between sites with like neighbours, and to about 0.03 electron. A positive imbalance makes Vzz more positive, but uneven p orbitals, which aren't counted, often outweigh it.", "Where the asymmetry is near 1, Vzz's sign and axis say little.", "The remaining notes are on the crystal's structure and ground state.", "The magnetic order is undecided, since the lowest states are too close to rank with confidence.", "The electrons with a U may settle in several states, and this is the lowest that a search found in this cell."]}, "run_times": {"this_property": ["r²SCAN+U single point with electric field gradients (26 atoms, 108 k-points, spin-polarised): 67 s on 16 vCPUs (AMD EPYC).", "r²SCAN+U single point (26 atoms, 108 k-points, spin-polarised): 77 s on 16 vCPUs (AMD EPYC).", "Together these used 38 vCPU-minutes."]}}